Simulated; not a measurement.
{"formula": "Ti2GaN", "space_group": "P6_3/mmc", "property": "the elastic constants, and the bulk, shear and Young's moduli", "method": {"name": "small strains, starting from the crystal as relaxed in LDA", "program": "our DFT code", "run_in": "LDA", "as_run": ["Our DFT code strained the relaxed crystal, in LDA."], "in_general": "The cell is strained slightly along each independent direction, its atoms are relaxed, and the elastic constants are read from the stresses, in the ground state's own method and magnetic order. The moduli are Hill's means for a dense polycrystal at 0 K. They say how a perfect crystal gives at first, and nothing of when it yields or breaks. Our DFT code, VASP or ABINIT gives the forces and stresses, and our own scripts fit the constants to them. Outside our DFT code they also relax the atoms, and they correct VASP's stress for its cutoff."}, "notes": ["Our DFT code strained the relaxed crystal, in LDA."], "structure": {"cell": {"a": 2.954, "c": 13.042}, "sites": [["Ti", "4f", "1/3", "2/3", 0.5867], ["Ga", "2c", "1/3", "2/3", 0.25], ["N", "2a", 0, 0, 0]], "relaxed_in": "LDA", "starting_structure": "a calculated one from the Materials Project"}, "values": {"bulk_modulus_in_GPa": 183, "shear_modulus_in_GPa": 122, "Young's_modulus_in_GPa": 300}, "notes_on_the_results": {"notes": ["Elastic constants in GPa (atoms relaxed under strains of about 2%, x along a and y in the plane of a and b): C₁₁ = 339, C₁₂ = 96.0, C₁₃ = 116, C₃₃ = 316, C₄₄ = 136.", "A polycrystal, by Hill's mean: bulk modulus 183 GPa, shear modulus 122 GPa, Young's modulus 300 GPa, Poisson's ratio 0.23."]}, "run_times": {"this_calculation": ["Our DFT code, LDA relaxation in a fixed cell for the elastic constants, 4 runs (8 atoms, 3,174 k-points): from 9 s (3 steps) to 85 s (5 steps) on 16 vCPUs, summing to 2.5 min."]}}